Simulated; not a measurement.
{"formula": "C12H8N2O4Zn", "space_group": "Fdd2", "property": "orbital make-up of the electronic states", "method": {"name": "r²SCAN+rVV10, with Löwdin's projections of the states", "program": "our DFT code", "known_error": "In our tests on 61 crystals, our DFT code and VASP agreed within 0.05 eV on a centre and 1 point on a share nine times in ten, but another choice of orbitals often changes a share by 10 to 60% of itself, and typically moves a centre by 0.1 eV, or by 0.3 for an early metal's d and 0.7 for a metal's p."}, "notes": ["Our DFT code projects the states on free atoms' orbitals, made orthogonal by Löwdin's method, and our own script averages over energy, so counts and shares are approximate.", "A shell's centre is the mean energy of the middle 80% of its filled states, over all its element's atoms, and its marks are the means around their 10% and 90% points. Its count includes its share of the bonds, so a formally empty shell has one too.", "In our tests against measurement (in arXiv:1505.05245 and arXiv:2007.11150), r²SCAN put the d states of Zn and Cd 1.6 to 3.2 eV too high.", "Energies are from the valence-band top, and states are counted down to −12 eV, or −17 for Zn 3d. A shell may have gaps between its marks, so its centre is a mean and needn't be a level. Weight in a distant band can pull a mark far out, and the centre too.", "The shares of the highest filled and the lowest empty state are means over any states that are degenerate with them. Those within 0.3 eV can differ, since a flatter band nearby can outweigh that state.", "The rest of the states lies in shells that aren't named, such as most elements' outer s, or in no orbital, as between the atoms. Most metals' empty p shells aren't projected on, so their neighbours' counts and shares take in part of that weight.", "The remaining notes are on the crystal's structure and ground state.", "The gap in r²SCAN+rVV10 is typically 20 to 30% too narrow, by our tests."], "caution": "Some of these results are doubtful; see the notes after them.", "structure": {"cell": {"a": 12.636, "b": 19.522, "c": 8.938}, "sites": [["N", "16b", 0.0919, 0.0616, 0], ["H", "16b", -0.0005, 0.1475, 0.0349], ["H", "16b", 0.0269, 0.0759, 0.5079], ["H", "16b", 0.0545, 0.2319, 0.209], ["H", "16b", 0.1166, 0.2245, 0.8846], ["Zn", "8a", 0, 0, 0.1356], ["C", "16b", 0.0025, 0.3244, 0.1005], ["C", "16b", 0.0248, 0.3935, 0.0784], ["C", "16b", 0.071, 0.1286, 0.9816], ["C", "16b", 0.0708, 0.2856, 0.1877], ["C", "16b", 0.0938, 0.2088, 0.5366], ["C", "16b", 0.1135, 0.4209, 0.1479], ["O", "16b", 0.1058, 0.4263, 0.6858], ["O", "16b", 0.1211, 0.2667, 0.5819]], "relaxed_in": "r²SCAN+rVV10", "starting_structure": "a measured one from the Crystallography Open Database"}, "values": {"filled_shells": {"N 2p": {"electrons_per_atom": 3.7, "centre_eV": -4.64, "lower_mark_eV": -10.2, "upper_mark_eV": -1.2}, "H 1s": {"electrons_per_atom": 0.7, "centre_eV": -5.92, "lower_mark_eV": -10.2, "upper_mark_eV": -3.1}, "Zn 3d": {"electrons_per_atom": 10.0, "centre_eV": -4.18, "lower_mark_eV": -5.5, "upper_mark_eV": -2.6}, "C 2p": {"electrons_per_atom": 2.6, "centre_eV": -5.08, "lower_mark_eV": -10.0, "upper_mark_eV": -1.3}, "O 2p": {"electrons_per_atom": 4.7, "centre_eV": -2.79, "lower_mark_eV": -6.4, "upper_mark_eV": -0.3}}, "shares_within_0.3_eV_of_the_valence_band_top_percent": {"O 2p": 76, "Zn 3d": 9, "N 2p": 6, "C 2p": 5, "H 1s": 1, "the rest": 4}, "shares_within_0.3_eV_of_the_conduction_band_bottom_percent": {"C 2p": 73, "N 2p": 14, "O 2p": 8, "the rest": 4}, "shares_of_the_highest_filled_state_percent": {"O 2p": 74, "Zn 3d": 13, "N 2p": 7, "C 2p": 3, "H 1s": 1, "the rest": 3}, "shares_of_the_lowest_empty_state_percent": {"C 2p": 75, "O 2p": 10, "N 2p": 10, "H 1s": 1, "the rest": 4}}, "ground_state": {"method": "r²SCAN+rVV10", "program": "our DFT code", "energy_above_hull_meV_per_atom": 208, "magnetic_order": "none"}, "notes_on_the_results": {"notes": ["What a shell has below the lowest energy that is counted, as in the 2s bands of N, O and F, is left out, so its count can be short. That limit may run through a band here, so the marks and centres of N 2p, H 1s and C 2p may depend on it.", "The remaining notes are on the crystal's structure and ground state.", "Its volume ends 6% smaller than in the measured structure from which it began. The calculation leaves out thermal and zero-point expansion."]}, "run_times": {"this_property": ["Our DFT code, r²SCAN+rVV10 single point with density of states (54 atoms, 4×4×4 k-mesh, 8×8×8 k-mesh for the density of states): 2.7 min on 16 vCPUs (AMD EPYC)."]}}